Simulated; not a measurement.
{"formula": "CuZn2InS4", "space_group": "I-42m", "property": "point defect", "of": {"defect": "Cu on Zn's site"}, "method": {"name": "HSE06 supercell at one k-point, with the atoms held where r²SCAN left them after a search in PBEsol, and corrected for its size", "program": "VASP 6.6.1, with our DFT code for the band gap and the permittivities, our DFT code for the step to the valence-band top, and pydefect 0.10.1 for the correction", "known_error": "This sort of defect wasn't checked systematically, but donors' levels deeper than 0.1 eV were 0.3 eV from measured ones on average, and anion vacancies' 0.5 eV. Any check of this hybrid's levels against measurement, here or in the notes, used r²SCAN's step from the supercell's highest filled level to the valence-band top. None was repeated with the hybrid's own step, which is used here. That step is calculated in our DFT code, and is taken to be the same in VASP."}, "notes": ["Charges from +1 to −3 were calculated, in a supercell of 48 atoms whose images lie 10.2 Å apart. There, at one mean-value k-point, away from Γ, VASP relaxed 16 defect structures with PBEsol, and then, with r²SCAN, the best at each charge that the defect held. A relaxation stops, often at its first step in the second functional, once it is predicted to gain under 4 meV more in the first or 8 meV in the second, and that gain is counted. One that runs out of steps may have up to 50 meV left. The size correction (after Kumagai and Oba) uses a static permittivity of 9.5 to 9.8 by axis.", "Where Cu has a partly filled d or f shell, its levels are less sure, since its structures and spins come from semilocal functionals, and a hybrid too can misplace such a shell.", "Only the nearest neighbours are listed, so longer bonds may be left out.", "The remaining notes are on the crystal's structure and ground state.", "r²SCAN puts Cu's and Ag's filled d levels too high, so such a compound's gap is typically 0.6 to 1.1 eV too narrow, and can close."], "values": {"host_band_gap_eV": 2.04, "stable_charges": [0, -1], "transition_levels": [{"charges": "0/-1", "above_valence_band_eV": 0.47, "below_conduction_band_eV": 1.57}]}, "structure": {"cell": {"a": 5.454, "c": 10.958}, "sites": [["Cu", "2a", 0, 0, 0], ["Zn", "4d", 0, 0.5, 0.25], ["In", "2b", 0, 0, 0.5], ["S", "8i", 0.2362, 0.2362, 0.1286]], "relaxed_in": "r²SCAN", "starting_structure": "a calculated one from the Materials Project"}, "ground_state": {"method": "r²SCAN", "program": "our DFT code", "energy_above_hull_meV_per_atom": 5, "magnetic_order": "none"}, "notes_on_the_results": {"notes": ["VASP then ran HSE06 on four of the defect's structures and on the perfect cell, with the atoms held. Those are the states that were stable in r²SCAN or might become so, with any other spin that lay lowest in PBEsol but that neither of the two could hold, and the hybrid hasn't tested any other charge. The valence-band top is the perfect cell's highest level, moved by HSE06's own step from its k-point to the true top, and the gap of 2.0 eV is HSE06's by our DFT code. The step from the perfect cell's highest filled level to the valence-band top is 0.26 eV, by two HSE06 runs in our DFT code on r²SCAN's structures: the perfect supercell at its one k-point, and the crystal's own cell on a k-mesh. Having only one k-point shifts that level, usually downwards through the exact exchange, and counting the step from it cancels that error.", "As the Fermi level rises through the gap, the defect's charge goes from 0 to −1. (0/−1) lies 0.47 eV above the valence-band top and 1.57 eV below the conduction-band bottom. No positive state was found to be stable in the gap (though the crossing (+1/0) lies only 0.17 eV inside the valence band).", "Counting from the valence-band top, the study from r²SCAN's energies, in the same gap, has (0/−1) at 0.90 eV.", "At a charge of −1, it has 4 S at 2.31 Å, where Zn had 4 S at 2.34 Å. At a charge of 0, with one unpaired electron and 38% of the atoms' spin on one Cu, it has 4 S at 2.32 Å, where Zn had 4 S at 2.34 Å."]}, "run_times": {"this_property": ["Our DFT code, r²SCAN single point (8 atoms, 75 k-points): 5 s on 4 vCPUs (Intel Xeon 6975P-C).", "Our DFT code, HSE06 single point (8 atoms, 5×5×5 k-mesh): 33 s on 16 vCPUs (AMD EPYC).", "Our DFT code, r²SCAN single point with band energies (8 atoms, 147 k-points, bands at 4 k-points): 5 s on 4 vCPUs (Intel Xeon 6975P-C).", "Our DFT code, r²SCAN DFPT Γ-point phonons, permittivity and Born charges with their ground state (8 atoms, 147 k-points, further k-points of its own for the field's response): 79 s on 4 vCPUs (Intel Xeon 6975P-C).", "pydefect, finite-size charge corrections, 26 runs: 2 to 3 s each on 4 vCPUs, summing to 54 s.", "Our DFT code, HSE06 single point of the perfect supercell for the step to the valence-band top (48 atoms, 1 k-point): 30 s on 16 vCPUs (Intel Xeon).", "Our DFT code, HSE06 single point with band edges for the step to the valence-band top (8 atoms, 125 k-points): 21 s on 16 vCPUs (Intel Xeon).", "Its runs, timed or not, include those on the perfect crystal, and the semilocal search for the defect's structures."]}}